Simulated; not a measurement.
{"material": "amorphous SiO₂/largely crystalline HfO₂ with an oxide layer of 75% V and 25% Sn", "family": "dipole layers between amorphous silica and largely crystalline hafnia", "design": {"dopant": "Sn", "codopant": "V", "share": 75}, "added_cations_1e14_per_cm2": {"Sn": 1.81, "V": 5.44}, "method": "Learned potentials made this structure. NEP89 quenched the two films, and PET-MAD relaxed them, and then, with every mass set to 25 u, melted the middle of the stack at 5000 K, held it at 3200 K for 4.5 ps, cooled it to 1400 K in 9 ps and then to 100 K, and relaxed it. r²SCAN at 500 eV (PAW, Γ point, dipole correction) then relaxed it for up to 12 steps, towards 0.12 eV/Å. Atoms tagged 0 stayed where the potentials put them, and those tagged 2 moved as one body. The undoped stacks' and crystalline oxides' values were calculated beforehand in the DFT code, with the same PAW files. A threshold shift is the vacuum step of a blank, which is the same stack with a layer of HfO₂, less this stack's.", "check_against_measurements": "This method missed its check: for six elements, differences between mean shifts were 0.32 V off, where 0.25 was allowed and predicting no change gives 0.44. That supports a large change's direction, and not its size. The other quantities are unchecked. No measured shift was compared for Sn. No measured shift was compared for V.", "limits": "There is no silicon channel, gate metal or fixed charge, and the layer was put at the interface by hand. The potentials have no explicit long-range electrostatics. PET-MAD's energies favour large dipoles more than r²SCAN's do, so it probably exaggerates differences between layers. The slab's free faces can set its gap. The melt's height is fixed by an assumed volume for each oxide, which the added thickness mostly repeats.", "note": "This is one small glass. Its step scatters from glass to glass by 0.6 to 1.2 V, depending on the layer, so only the mean of many is a prediction. A state's shares are as the DFT code divides it among the atoms, and another division would give other shares.", "zero_of_the_shifts": "The blank only adds HfO₂ to HfO₂, which should shift nothing, yet its vacuum step lies 0.26 ± 0.05 V from that of the stack with no layer, for an unknown cause. So the zero of these shifts is unsure by about that much, and those from the blank were mostly more negative than the measured ones. This layer's mean shift is negative from the blank and positive from the stack with no layer, so the calculation doesn't show which way it moves a threshold.", "threshold_shift_of_all_cells_V": {"mean": -0.144, "standard_error": 0.078, "cells": 119, "mean_from_the_stack_with_no_layer": 0.134}, "r2SCAN": {"vacuum_step_hafnia_less_silica_eV": -0.054, "slab_gap_eV": 1.718, "highest_filled_state_shares": {"O": 0.95, "Si": 0.0, "Hf": 0.05, "V": 0.0, "Sn": 0.0}, "lowest_empty_state_shares": {"O": 0.36, "Si": 0.01, "Hf": 0.02, "V": 0.47, "Sn": 0.15}, "threshold_shift_V": -1.439, "largest_force_left_eV_per_angstrom": 0.443, "dopants": {"Sn": {"effective_coordination_number": 4.42, "oxygen_bond_angstrom": 2.005, "share_of_its_oxygens_on_Si": 0.22, "share_of_its_oxygens_on_Hf": 0.22}, "V": {"effective_coordination_number": 3.94, "oxygen_bond_angstrom": 1.725, "share_of_its_oxygens_on_Si": 0.0, "share_of_its_oxygens_on_Hf": 0.71}}, "Si_O_Si_bridges": 47, "oxygens_on_one_Si": 2, "O_O_bonds": 0}, "HSE06_on_that_structure": {"vacuum_step_hafnia_less_silica_eV": -0.045, "slab_gap_eV": 2.803}, "structure_from_the_learned_potentials": {"cell_angstrom": [10.5, 10.5, 30.0], "elements": "O Si Si O O Si Si O O Si O O Si O O O O O Si O O O O O O O O O Si O O Si O O O Si Si O O O Si O O O Si O O Si O O Si Si Si O Si O O O O Si O O Si Si Si O Si Si O O O O Hf Hf O Hf Hf O O O Hf Hf O O O O O O O O O O Hf O O O Hf Hf Hf O O O O O O Hf O Hf O O O O O O O O O Hf Hf Hf O O O Hf O O O Hf O O Hf Hf Hf O O Hf O O Hf O O Hf O Hf O O O V O V O O O V O O Sn O O O O O Sn V O O O O V V O", "tags": "100010111110100100110000101010101110111100001000010111000110101000100110121112112212122212122221121221112221121211222221211111121211212222111122111111111111111111111111111", "positions_angstrom": [[10.252, 0.051, 10.049], [2.773, 7.508, 6.159], [5.548, 6.995, 6.963], [3.584, 1.217, 7.904], [2.607, 1.953, 10.082], [3.217, 6.475, 8.669], [10.432, 4.953, 10.65], [2.734, 2.7, 12.5], [4.218, 10.272, 10.016], [4.577, 9.947, 11.573], [8.252, 2.545, 9.264], [2.497, 7.604, 7.758], [2.271, 1.171, 12.932], [8.548, 8.969, 6.001], [0.393, 4.509, 6.737], [10.29, 8.874, 12.135], [6.854, 7.806, 7.475], [10.115, 5.268, 9.1], [3.912, 1.236, 9.444], [4.638, 8.357, 11.674], [9.142, 8.653, 8.571], [6.147, 5.694, 6.201], [2.276, 0.732, 5.771], [8.913, 0.657, 7.538], [1.323, 4.164, 10.808], [10.33, 0.14, 5.394], [0.823, 0.865, 12.254], [8.212, 4.478, 7.445], [10.163, 10.419, 11.686], [4.796, 1.503, 5.621], [9.186, 4.093, 11.219], [2.027, 4.667, 6.691], [3.165, 6.648, 10.271], [8.691, 0.279, 12.211], [5.23, 2.112, 9.819], [0.05, 9.358, 8.992], [5.331, 3.729, 9.654], [3.43, 0.134, 12.46], [6.005, 0.013, 12.078], [2.098, 7.827, 12.213], [6.69, 4.342, 6.902], [7.545, 0.778, 5.278], [4.416, 7.71, 6.007], [2.776, 3.269, 6.281], [7.329, 0.679, 11.465], [5.593, 3.934, 8.044], [2.401, 5.958, 5.723], [9.656, 5.201, 7.553], [9.346, 6.672, 6.942], [7.291, 2.283, 11.692], [8.824, 0.057, 6.006], [2.661, 3.303, 10.988], [0.708, 7.78, 11.409], [0.879, 8.249, 9.849], [1.202, 10.078, 6.099], [2.55, 5.073, 8.179], [4.798, 6.534, 8.323], [0.019, 6.329, 11.466], [3.965, 4.163, 10.442], [6.364, 1.635, 6.034], [6.645, 4.365, 10.358], [6.475, 1.238, 7.617], [7.888, 3.348, 10.646], [3.366, 1.736, 6.388], [7.773, 1.135, 8.6], [0.888, 9.844, 7.689], [3.522, 7.192, 11.779], [8.456, 7.984, 7.267], [6.737, 3.186, 5.79], [4.027, 6.24, 12.968], [7.408, 0.221, 9.885], [1.851, 8.677, 5.505], [4.571, 5.835, 20.535], [4.559, 2.233, 24.297], [6.988, 1.485, 15.096], [7.596, 3.362, 20.457], [1.134, 3.552, 20.435], [2.808, 1.085, 24.721], [7.804, 3.812, 16.237], [7.59, 4.254, 18.769], [2.806, 10.15, 23.193], [6.311, 10.149, 23.192], [4.568, 5.186, 18.737], [4.558, 3.486, 22.715], [10.41, 9.904, 16.248], [6.31, 8.776, 24.662], [9.809, 8.775, 24.673], [8.069, 8.738, 22.71], [0.56, 1.492, 18.036], [2.806, 6.337, 24.722], [6.27, 9.186, 18.4], [4.558, 0.761, 22.906], [9.806, 4.895, 23.198], [8.058, 6.014, 22.902], [6.309, 1.084, 24.72], [8.882, 9.451, 18.708], [8.035, 8.508, 20.526], [4.558, 7.484, 24.294], [0.943, 1.275, 16.095], [1.05, 8.738, 22.71], [8.061, 3.488, 22.713], [3.306, 7.491, 20.627], [5.033, 10.352, 16.382], [6.22, 4.754, 21.146], [1.057, 0.765, 22.904], [2.805, 4.897, 23.2], [4.557, 6.011, 22.907], [1.409, 8.41, 20.648], [2.734, 4.738, 21.074], [6.31, 3.526, 24.668], [4.393, 0.393, 19.283], [8.06, 0.764, 22.901], [7.006, 6.728, 17.153], [2.122, 0.968, 14.494], [1.057, 3.486, 22.718], [2.804, 8.777, 24.661], [6.308, 6.336, 24.72], [8.06, 2.231, 24.295], [6.308, 4.898, 23.197], [8.576, 5.333, 17.497], [4.559, 8.736, 22.71], [5.96, 7.392, 20.431], [9.904, 7.632, 21.038], [6.022, 0.919, 18.239], [8.508, 6.745, 19.268], [9.448, 10.104, 21.087], [10.076, 4.918, 21.122], [8.06, 7.484, 24.293], [1.165, 1.584, 20.575], [9.804, 3.523, 24.671], [9.865, 0.77, 19.5], [2.406, 0.831, 19.187], [1.055, 7.484, 24.294], [2.857, 9.964, 21.024], [9.805, 6.332, 24.722], [9.808, 10.146, 23.195], [9.808, 1.08, 24.722], [1.056, 6.012, 22.906], [4.709, 9.035, 20.33], [6.457, 9.814, 21.07], [5.115, 7.856, 15.78], [3.683, 4.021, 17.497], [2.808, 3.526, 24.673], [1.057, 2.231, 24.3], [1.891, 3.159, 16.124], [6.626, 1.808, 19.878], [7.747, 9.03, 16.112], [1.228, 4.815, 15.995], [8.062, 1.335, 17.616], [9.294, 8.948, 17.036], [9.719, 1.981, 15.351], [2.743, 8.256, 15.536], [1.107, 6.823, 19.426], [6.393, 8.232, 16.877], [2.588, 2.946, 18.976], [9.452, 2.581, 20.227], [3.645, 6.496, 14.925], [10.231, 4.838, 18.692], [3.73, 8.565, 18.134], [0.999, 9.791, 19.276], [1.801, 5.665, 14.624], [2.088, 5.453, 17.281], [4.893, 1.716, 15.155], [8.168, 2.184, 16.067], [9.691, 7.366, 16.984], [2.533, 0.181, 17.079], [4.997, 2.386, 17.237], [4.351, 4.908, 15.805], [3.566, 9.3, 16.67], [10.085, 6.19, 19.86], [10.056, 4.926, 16.05]]}, "structure_after_r2SCAN": {"cell_angstrom": [10.5, 10.5, 30.0], "elements": "O Si Si O O Si Si O O Si O O Si O O O O O Si O O O O O O O O O Si O O Si O O O Si Si O O O Si O O O Si O O Si O O Si Si Si O Si O O O O Si O O Si Si Si O Si Si O O O O Hf Hf O Hf Hf O O O Hf Hf O O O O O O O O O O Hf O O O Hf Hf Hf O O O O O O Hf O Hf O O O O O O O O O Hf Hf Hf O O O Hf O O O Hf O O Hf Hf Hf O O Hf O O Hf O O Hf O Hf O O O V O V O O O V O O Sn O O O O O Sn V O O O O V V O", "tags": "100010111110100100110000101010101110111100001000010111000110101000100110121112112212122212122221121221112221121211222221211111121211212222111122111111111111111111111111111", "positions_angstrom": [[10.33, 0.05, 10.093], [2.773, 7.508, 6.159], [5.548, 6.995, 6.963], [3.584, 1.217, 7.904], [2.608, 1.865, 10.113], [3.217, 6.475, 8.669], [10.412, 4.912, 10.641], [2.73, 2.699, 12.464], [4.215, 10.192, 10.004], [4.599, 9.841, 11.553], [8.238, 2.542, 9.266], [2.497, 7.604, 7.758], [2.338, 1.172, 12.883], [8.548, 8.969, 6.001], [0.393, 4.509, 6.737], [10.215, 8.817, 12.113], [6.854, 7.806, 7.475], [10.115, 5.268, 9.1], [3.918, 1.173, 9.444], [4.589, 8.256, 11.756], [9.142, 8.653, 8.571], [6.147, 5.694, 6.201], [2.276, 0.732, 5.771], [8.913, 0.657, 7.538], [1.285, 4.083, 10.757], [10.33, 0.14, 5.394], [0.833, 0.739, 12.468], [8.212, 4.478, 7.445], [10.169, 10.375, 11.718], [4.796, 1.503, 5.621], [9.165, 4.06, 11.221], [2.027, 4.667, 6.691], [3.121, 6.631, 10.262], [8.709, 0.291, 12.214], [5.222, 2.069, 9.818], [0.05, 9.358, 8.992], [5.32, 3.689, 9.638], [3.49, 0.119, 12.45], [6.048, -0.134, 12.009], [2.05, 7.862, 12.195], [6.69, 4.342, 6.902], [7.545, 0.778, 5.278], [4.416, 7.71, 6.007], [2.776, 3.269, 6.281], [7.336, 0.628, 11.448], [5.593, 3.934, 8.044], [2.401, 5.958, 5.723], [9.656, 5.201, 7.553], [9.346, 6.672, 6.942], [7.262, 2.23, 11.675], [8.824, 0.057, 6.006], [2.647, 3.273, 10.935], [0.665, 7.745, 11.389], [0.849, 8.217, 9.837], [1.202, 10.078, 6.099], [2.55, 5.073, 8.179], [4.798, 6.534, 8.323], [0.03, 6.276, 11.47], [3.936, 4.127, 10.384], [6.364, 1.635, 6.034], [6.614, 4.327, 10.373], [6.475, 1.238, 7.617], [7.861, 3.321, 10.656], [3.366, 1.736, 6.388], [7.773, 1.135, 8.6], [0.888, 9.844, 7.689], [3.431, 7.122, 11.789], [8.456, 7.984, 7.267], [6.737, 3.186, 5.79], [3.746, 6.012, 12.898], [7.452, 0.193, 9.869], [1.851, 8.677, 5.505], [4.027, 5.354, 20.405], [4.014, 1.769, 24.161], [5.928, 1.556, 14.411], [7.099, 2.932, 20.29], [0.588, 3.071, 20.39], [2.263, 0.621, 24.586], [7.184, 3.494, 15.967], [7.053, 3.788, 18.577], [2.261, 9.687, 23.058], [5.766, 9.685, 23.056], [3.958, 4.779, 18.562], [4.014, 3.022, 22.58], [9.797, 9.547, 15.891], [5.766, 8.312, 24.526], [9.264, 8.312, 24.538], [7.525, 8.274, 22.575], [-0.198, 1.036, 17.789], [2.262, 5.874, 24.587], [5.656, 8.716, 18.143], [4.014, 0.298, 22.771], [9.261, 4.432, 23.062], [7.513, 5.55, 22.767], [5.765, 0.62, 24.584], [8.245, 9.252, 18.441], [7.466, 8.015, 20.435], [4.013, 7.02, 24.158], [0.251, 0.895, 15.968], [0.506, 8.274, 22.575], [7.516, 3.024, 22.578], [2.749, 7.019, 20.503], [4.42, 9.878, 16.126], [5.679, 4.266, 20.971], [0.513, 0.301, 22.769], [2.26, 4.433, 23.065], [4.012, 5.547, 22.772], [0.85, 7.944, 20.517], [2.2, 4.257, 20.913], [5.765, 3.062, 24.533], [3.812, -0.135, 19.152], [7.516, 0.301, 22.766], [6.394, 6.314, 16.936], [2.411, 1.092, 14.516], [0.513, 3.023, 22.582], [2.26, 8.313, 24.526], [5.764, 5.872, 24.585], [7.516, 1.768, 24.16], [5.764, 4.434, 23.062], [7.965, 4.963, 17.343], [4.015, 8.272, 22.575], [5.403, 6.947, 20.318], [9.354, 7.16, 20.877], [5.461, 0.352, 18.155], [7.943, 6.359, 19.091], [8.905, 9.596, 20.957], [9.531, 4.469, 20.935], [7.515, 7.02, 24.158], [0.642, 1.077, 20.387], [9.259, 3.06, 24.536], [9.361, 0.307, 19.49], [1.862, 0.326, 18.978], [0.51, 7.021, 24.159], [2.269, 9.498, 20.897], [9.26, 5.868, 24.587], [9.264, 9.682, 23.06], [9.264, 0.617, 24.587], [0.511, 5.548, 22.771], [4.136, 8.571, 20.384], [5.927, 9.374, 20.906], [4.392, 7.393, 15.648], [2.962, 3.659, 17.403], [2.264, 3.063, 24.537], [0.513, 1.767, 24.164], [1.05, 2.799, 15.935], [6.301, 1.284, 19.615], [7.117, 8.619, 15.854], [0.557, 4.48, 15.734], [6.968, 0.922, 16.849], [8.668, 8.661, 16.794], [8.974, 1.573, 15.099], [2.046, 7.728, 15.314], [0.57, 6.362, 19.284], [5.784, 7.812, 16.638], [1.939, 2.458, 18.767], [8.977, 2.17, 20.102], [3.076, 5.96, 14.784], [9.626, 4.485, 18.425], [2.961, 8.078, 17.869], [0.447, 9.333, 19.105], [1.252, 5.169, 14.317], [1.499, 5.11, 17.003], [4.247, 1.163, 15.305], [7.333, 1.911, 15.515], [9.091, 7.101, 16.862], [1.895, -0.222, 16.81], [4.222, 1.892, 17.132], [3.707, 4.278, 15.591], [2.853, 8.77, 16.42], [9.542, 5.747, 19.681], [9.407, 4.721, 15.769]]}, "run_times": ["melt and quench of 2 cells with the learned potential PET-MAD, 64 runs (171 atoms): 2,137 to 6,844 s each on 4 vCPUs (AMD EPYC, Intel Xeon).", "r²SCAN relaxation, 128 runs (171 atoms): 112 to 1,856 s each on 16 vCPUs (AMD EPYC, Intel Xeon).", "HSE06 single point, 4 runs (171 atoms): 634 to 1,281 s each on 16 vCPUs (AMD EPYC, Intel Xeon)."]}